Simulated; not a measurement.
{"property": "binding of a point defect to a dislocation", "host": "ZnTe", "host_structure": "zinc-blende", "dislocation": "30° Shockley partial", "burgers_vector": "1/6⟨112⟩, 2.50 Å long", "line": "⟨110⟩", "glide_plane": "{111}", "core": "Zn core", "form": "glide set, unreconstructed", "defect": "Zn vacancy", "series": ["Substitutes for Zn, and its vacancy, at the 30° Shockley partial (Zn core) in ZnTe, by defect", "Zn vacancy at the dislocations of ZnTe, by dislocation"], "definition": "The defect's energy in the perfect crystal less that at its best place found at the core, each over the same cell without it, so that a positive value means attraction. The defect is defined by the atoms added and removed, and may take any shape. The main value has the Fermi level at the middle of each method's own gap, and on each side the charge that HSE06 makes stable there, among those found. The cores' own bands keep their filling.", "cell": "A periodic cell of 576 atoms, 17.3 Å long along the line, has two straight dislocations of opposite sign, joined by a ribbon of intrinsic stacking fault. Each lies 21 Å from the nearest other, and the cell was strained to cancel its mean stress, except along the line. The two cores are chemically unlike, and can carry opposite charges, which shifts each one's electrostatic potential. One dislocation takes the defect.", "method": "Plane-wave PAW DFT in our DFT code, at 0 K, with no vibrations or spin–orbit coupling. Every run has a cutoff of 330 eV (the middle of its fade, and below the program's default for many elements), with our DFT code's larger frozen core for Te, and Gaussian smearing of 0.01 eV. r²SCAN relaxed the structures, at its own lattice. The values in HSE06 and a dielectric-dependent r²SCAN hybrid (12.7% exact exchange, which is 1/ε∞ in r²SCAN) are single points on those. Each supercell's energy follows our DFT code's search for lower electronic states, magnetic ones included. The reference is a perfect supercell of 576 atoms with the same length along the line. Forces are under 0.02 eV/Å, at the k-point (¼, ¼, ¼). Charged cells have Kumagai and Oba's correction, with r²SCAN's static permittivity (a mean of 10.5), and the two cells are aligned by the potential at the atoms farthest from the cores. A charge counts only where our own test finds its carriers bound to the defect, and not spread through the cell or along a core. A carrier that only a hybrid's own relaxation would trap is missed.", "search": "At the core the learned potential PET-MAD made 56 relaxations, from unlike sites and from random leaps. At each charge of the main search another learned potential relaxed 34 starts. In 64 more in all, a neighbour had filled the vacancy. DFT relaxed 8 structures: the lowest of those and some sites picked for their strain or bonding, and at other charges its own lowest. The perfect crystal was searched likewise, with 9 in DFT.", "known_errors": "This kind of calculation missed its small check against measurements. In Si, r²SCAN binds neutral O 44% and neutral B 90% more strongly than measured, and neutral Au 53% more weakly, though measurements average over sites. A weaker check of sites, mostly against images of nitride alloys, passed with 9 of 10: in eight cases in GaN, AlN and diamond (four from one experiment) r²SCAN puts the solute on the observed side of the core, as its size alone would, and in GaN it picks the dislocation that gathers more Al, but not the one that gathers more Mg. Binding energies in other hosts, and the charge levels, are unchecked. In 15 repeats, a cell with 1.8 times the atoms changed r²SCAN's binding by 0.025 eV (3%) on average, and by up to 0.08 eV (20%) for a charged dopant in GaAs. In 5, a longer line changed it by 0.016 eV (1%) on average. In 29 random cases, two searches from different seeds, one twice as wide and neither with exchanges of atoms, gave main values within 0.05 eV in 25. For a vacancy and an interstitial in SiC they differed by 0.6 and 0.7 eV (19 and 66%). In 6 cases the energy at some charge differed by over 0.1 eV, so the other charges and the levels are less sure. On 67 bindings in 14 semiconductors, r²SCAN in VASP differed by 0.024 eV (2%) on average, and at most by 0.18 eV (43%), for Cu in InP. That leaves out five in which VASP ended in another spin state, and those in which it gave no value. In 58 tests of r²SCAN, PBEsol and RPBE on small cells, these settings gave forces within 0.5% of those at 600 eV with the default cores.", "doubts": ["A charged defect's binding here includes the electrostatic potential of a charged line, which depends on the distance to the other core, and in a real crystal on its screening."], "charge": {"at_the_core": -2, "in_the_perfect_crystal": -2}, "binding_energy_eV": {"r²SCAN": 1.4, "HSE06": 1.49, "dielectric-dependent r²SCAN hybrid": 1.48}, "agreement": "All find attraction. They span 0.09 eV, or 6% of their mean size.", "by_charge": {"+2": {"r²SCAN at the core": "not calculated", "r²SCAN in the perfect crystal": "4 Te at 2.48–2.50 Å from the defect's middle, 0.0 μB, and metastable, as freeing carriers to a band gains 0.11 eV"}, "+1": {"r²SCAN at the core": "not calculated", "r²SCAN in the perfect crystal": "leaves holes in a band"}, "0": {"r²SCAN at the core": "leaves holes in a band", "r²SCAN in the perfect crystal": "4 Te at 2.47–2.49 Å from the defect's middle, 0.0 μB"}, "−1": {"r²SCAN at the core": "leaves holes in a band", "r²SCAN in the perfect crystal": "4 Te at 2.48–2.51 Å from the defect's middle, 1.0 μB"}, "−2": {"r²SCAN at the core": "3 Te at 2.28–2.32 Å from the defect's middle, 0.0 μB", "r²SCAN in the perfect crystal": "4 Te at 2.48 Å from the defect's middle, 0.0 μB", "binding_eV": {"r²SCAN": 1.4, "HSE06": 1.49}}, "−3": {"r²SCAN at the core": "3 Te at 2.28–2.32 Å from the defect's middle, 1.0 μB, but not stable while the clean core is neutral, so the core itself may hold these carriers", "r²SCAN in the perfect crystal": "not calculated"}}, "charge_levels": {"about": "Transitions between the charges that count, in eV above the perfect crystal's valence edge, so with no shallow, hydrogen-like ones. HSE06 has only the charges that r²SCAN makes stable, or nearly so, in or near its gap, at the core or in the crystal. The core's are given only within the window in which the clean core stays neutral, as judged by the clean array's bands and by opening or forming a bond to trap two carriers, with like trials of one.", "r²SCAN": {"crystal's_gap": 1.8, "in_the_perfect_crystal": {"0/−1": 0.11, "−1/−2": 0.32}, "window": [0.44, 1.04], "at_the_core": "none found", "binding_eV_with_the_Fermi_level_at_the_window's_ends": [1.4, 1.4]}, "HSE06": {"crystal's_gap": 2.24, "in_the_perfect_crystal": {"0/−1": 0.15, "−1/−2": 0.41}, "window": [0.5, 1.39], "at_the_core": "none found", "binding_eV_with_the_Fermi_level_at_the_window's_ends": [1.49, 1.49]}}, "by_place": {"about": "r²SCAN's binding at each unlike place that it relaxed, with the charge −2 there and in the perfect crystal.", "columns": ["x from the core's middle (Å)", "y", "the clean site's volume (% over the crystal's)", "nearest atoms", "binding (eV)"], "rows": [[0.0, 0.2, 14.9, "3 Te at 2.28–2.32 Å from the defect's middle", 1.4], [-3.5, -0.1, -1.1, "4 Te at 2.38–2.75 Å from the defect's middle", 0.85], [3.5, -0.1, -1.1, "4 Te at 2.38–2.80 Å from the defect's middle", 0.84], [-10.7, -10.7, 0.0, "4 Te at 2.47–2.48 Å from the defect's middle", 0.01, "between the dislocations"]]}, "structures_in_r²SCAN": {"about": "Of the main states. Atoms are given in Å from the middle of the defect, with z along the line, and at the core y normal to {111}. The crystal's nearest neighbours are 2.65 Å apart.", "clean_core": {"period_ang": 4.32, "in_8.65_ang_of_line": {"rings_of_3_4_5_or_7_atoms": {}, "atoms_without_their_four_usual_neighbours": {"Zn bonded to 3 Te": 2}}, "shortest_and_longest_bonds_ang": {"Zn–Te": [2.56, 2.72]}, "least_and_greatest_bond_angle_deg": [93, 125]}, "at_the_core": {"ang_from_the_core's_middle": 0.2, "side": "level with its middle", "clean_site's_Voronoi_volume_percent_over_the_crystal's": 14.9, "clean_site's_neighbours": {"Te": 3}, "electron's_potential_energy_at_the_clean_site_over_the_far_atoms'_eV": -0.73, "nearest_atoms": "3 Te at 2.28–2.32 Å from the defect's middle", "ang_off_its_site": 0.0, "host_atoms_that_moved_over_0.3_bonds": 0, "moment_added_to_the_cell_muB": 0.0, "charge_correction_eV": 0.26, "atoms": ["Te 0.01 2.28 0.04", "Te -1.93 -1.06 0.67", "Te 1.94 -1.08 -0.68", "Zn 3.35 -0.27 1.39", "Zn -3.34 -0.26 -1.41", "Zn -1.21 3.37 -1.93", "Zn 2.36 3.33 -0.20", "Zn -1.21 3.35 2.06", "Zn 0.04 -0.01 -4.22", "Zn -0.03 -0.01 4.23", "Zn -1.97 -3.66 0.82", "Zn 2.00 -3.68 -0.91", "Zn -3.48 -0.30 2.59", "Zn 3.48 -0.30 -2.61", "Te 2.18 -1.17 3.68", "Te -2.18 -1.16 -3.69", "Te -3.64 2.37 -1.85", "Te 3.65 2.36 1.89"]}, "in_the_perfect_crystal": {"nearest_atoms": "4 Te at 2.48 Å from the defect's middle", "ang_off_its_site": 0.0, "host_atoms_that_moved_over_0.3_bonds": 0, "moment_added_to_the_cell_muB": 0.0, "charge_correction_eV": 0.26, "atoms": ["Te 1.17 -0.83 2.02", "Te 1.17 -0.83 -2.02", "Te 0.00 2.48 0.00", "Te -2.34 -0.83 0.00", "Zn 2.37 3.50 0.00", "Zn -1.18 3.50 2.06", "Zn -1.18 3.50 -2.06", "Zn -3.70 -0.05 -2.06", "Zn -2.51 -3.40 0.00", "Zn -3.70 -0.05 2.06", "Zn 3.63 -0.05 2.18", "Zn 1.26 -3.40 2.18", "Zn 3.63 -0.05 -2.18", "Zn 1.26 -3.40 -2.18", "Zn 0.08 -0.05 4.23", "Zn 0.08 -0.05 -4.23"]}}, "run_times": ["r²SCAN relaxation of the host alone in the dipole's cell, with a search for lower electronic states, in our DFT code (576 atoms): 57 s on one H100.", "a search of a defect's sites and shapes, with the learned potential PET-MAD, 2 runs (576 atoms): 230 to 272 s each on 16 vCPUs (AMD EPYC 9755).", "r²SCAN relaxation of the defect in the dipole's cell, with a search for lower electronic states, in our DFT code, 8 runs (575 atoms): 54 to 243 s each on one H100.", "relaxations with a learned potential, and not DFT, 16 runs (575 atoms): 2 to 10 s each on one shared H100.", "HSE06 single point of the defect in the dipole's cell, with a search for lower electronic states, in our DFT code, 2 runs (575 atoms): 132 to 133 s each on one H100.", "HSE06 single point of the host alone in the dipole's cell, with a search for lower electronic states, in our DFT code (576 atoms): 124 s on one H100.", "r²SCAN relaxation of carriers that the clean core traps, in the dipole's cell, with a search for lower electronic states, in our DFT code, 6 runs (576 atoms): 71 to 359 s each on one H100.", "HSE06 single point of carriers that the clean core traps, in the dipole's cell, with a search for lower electronic states, in our DFT code, 3 runs (576 atoms): 129 to 148 s each on one H100.", "r²SCAN relaxation of the host after the guest has left, in the dipole's cell, with a search for lower electronic states, in our DFT code, 2 runs (576 atoms): 71 to 76 s each on one H100.", "dielectric-dependent r²SCAN hybrid single point of the defect in the dipole's cell, with a search for lower electronic states, in our DFT code (575 atoms): 185 s on one H100.", "dielectric-dependent r²SCAN hybrid single point of the host alone in the dipole's cell, with a search for lower electronic states, in our DFT code (576 atoms): 190 s on one H100.", "r²SCAN relaxation of the host alone in the perfect supercell, with a search for lower electronic states, in our DFT code (576 atoms): 49 s on one H100.", "r²SCAN relaxation of the defect in the perfect supercell, with a search for lower electronic states, in our DFT code, 9 runs (575 atoms): 53 to 329 s each on one H100.", "HSE06 single point of the defect in the perfect supercell, with a search for lower electronic states, in our DFT code, 4 runs (575 atoms): 137 to 1,157 s each on one H100.", "HSE06 single point of the host alone in the perfect supercell, with a search for lower electronic states, in our DFT code (576 atoms): 127 s on one H100.", "dielectric-dependent r²SCAN hybrid single point of the defect in the perfect supercell, with a search for lower electronic states, in our DFT code (575 atoms): 205 s on one H100.", "dielectric-dependent r²SCAN hybrid single point of the host alone in the perfect supercell, with a search for lower electronic states, in our DFT code (576 atoms): 191 s on one H100."]}